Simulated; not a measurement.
{"material": "amorphous Al₀.₉La₀.₁O₁.₅ on monolayer MoS₂", "family": "amorphous insulators on monolayer channels", "design": {"channel": "MoS2", "host": "Al", "guest": "La", "share": 0.1, "nitrogen": 0}, "what": "one periodic stack of amorphous Al₀.₉La₀.₁O₁.₅ and monolayer MoS₂, with two interfaces", "formula": "Al47La5Mo12H8O82S24", "method": "A stack is periodic, with one perfect trigonal prismatic sheet of 12 formula units between the two faces of a film of the insulator. The film was melted and quenched alone by the learned potential PET-MAD, with every mass set to 25 u, and four hydrogens on each face, which extra anions balance (two H₂O in an oxide). Restraints kept it within 21 Å, the anions apart, and each hydrogen on an anion near its face. That potential, with D3's dispersion, laid the sheet on the film and set the stack's height. Then r²SCAN+rVV10 relaxed its atoms for up to about eight steps at Γ, and r²SCAN at one other k-point lined up the sheet and the film's middle by the potentials at their atoms. The insulator's edges are medians over 6 cells of the glass alone, which PET-MAD quenched and r²SCAN relaxed. They are from PBE0 with 1/ε∞ of exact exchange, in one snapshot of PET-MAD's zero-point and 300 K vibrations. The sheet is cut from the 2H crystal, as r²SCAN+rVV10 relaxes that. Its edges are the free sheet's in HSE06, each moved as spin–orbit coupling moves r²SCAN's. The code is our DFT code, but for the crystal, the spin–orbit shifts and the glass's ε∞, which are VASP's.", "check_against_measurements": {"summary": "This method failed its check, against 20 barriers for holes by photoemission on MoS₂ and WS₂ of one or more layers. A change of insulator was 1.31 eV off (root mean square), where 0.5 was allowed and predicting no change gives 1.28. The values were 1.0 eV off, and the worst, one each of TiO₂ and ZnO, 2.5 eV. Three changes of channel on silica were 0.95 eV off, against 0.57. Six conduction edges by internal photoemission were from 0.4 eV too low to 1.4 eV too high. These figures are from before hydrogen was tethered to the anions in the melt. The channel's gap, which the barrier for electrons subtracts, is unchecked, as are the density, the permittivity and the bonds.", "properties": {}}, "caveats": ["The barriers rest on the dipoles of the film's faces, which the potential and the assumed amount of hydrogen set, and the standard errors leave that out. The potential feels no long-range field, and nothing keeps a film unpolarised. So a stack's barriers are for the film's middle, between faces whose own can differ by 2 eV. An insulator that is grown on a sheet may meet it quite differently, and its screening of the sheet's gap isn't included.", "A stack has a gap if r²SCAN gives it over 0.3 eV at its one k-point. The others are averaged in, and the mean is unsound if they are the majority.", "By our own rule, a cell is partly crystallised if its cations' strongest Bragg peak is over half a perfect crystal's. Glassy ones have 0.15 to 0.4 of it, and some lie between.", "The hybrid's gaps of these glasses can miss those of real films by about 2 eV either way. Silica's is 9.9 eV against a measured 8.9 (Afanas'ev and Stesmans, 2000).", "The quick quench leaves defects in some films, such as molecules of water, or silicon with under four anions."], "against_photoemission": "This very pair wasn't compared. In the check's Al₂O₃ on monolayer MoS₂, the insulator's conduction edge over the channel's valence edge is 0.31 eV above one group's measured value, and the barrier for holes is 0.61 eV below one group's measured value. In the check's Al₂O₃ on multilayer MoS₂, the barrier for holes is within 0.1 eV of the median of 2 series of measurements (whose values span 0.0 eV). This design may miss by another amount.", "this_stack": {"electron_barrier_ev": 2.782, "hole_barrier_ev": 2.196, "r2scan_gap_at_one_k_point_ev": 1.973}, "mean_of_all_stacks": {"electron_barrier_ev": 2.324, "hole_barrier_ev": 2.651, "percent_with_a_gap": 100.0}, "partly_crystallised": false, "strongest_bragg_peak_of_the_cations": 0.271, "closest_pair_across_without_hydrogen": {"atoms": "S–O", "angstrom": 3.06}, "hydrogens_on_no_anion": 0, "oxygens_with_two_or_more_hydrogens": 0, "quench_ps": 14.1, "structure_from_learned_potential": {"lattice_angstrom": [[11.0, 0.0, 0.0], [-5.5, 9.526, 0.0], [0.0, 0.0, 25.186]], "sites_fractional": [["Mo", 0.1729, 0.6751, 0.0576], ["S", 0.8407, 0.3415, 0.9982], ["S", 0.8395, 0.3426, 0.1199], ["Mo", 0.3389, 0.0089, 0.0576], ["S", 0.0056, 0.6745, 0.9954], ["S", 0.0053, 0.6765, 0.1182], ["Mo", 0.1718, 0.1749, 0.0571], ["S", 0.8383, 0.843, 0.995], ["S", 0.8379, 0.8441, 0.1172], ["Mo", 0.3393, 0.5086, 0.0573], ["S", 0.0061, 0.1762, 0.9957], ["S", 0.0061, 0.1749, 0.1194], ["Mo", 0.5064, 0.8427, 0.0577], ["S", 0.1723, 0.5078, 0.9959], ["S", 0.1736, 0.5093, 0.1197], ["Mo", 0.5055, 0.3414, 0.0573], ["S", 0.1736, 0.0097, 0.9952], ["S", 0.1719, 0.0087, 0.1188], ["Mo", 0.6713, 0.6748, 0.0568], ["S", 0.3392, 0.3415, 0.995], ["S", 0.3386, 0.3414, 0.1189], ["Mo", 0.8391, 0.0107, 0.057], ["S", 0.5055, 0.6765, 0.9959], ["S", 0.5062, 0.6754, 0.119], ["Mo", 0.6711, 0.1737, 0.0584], ["S", 0.3397, 0.843, 0.9963], ["S", 0.3392, 0.8425, 0.1193], ["Mo", 0.8383, 0.5091, 0.0576], ["S", 0.5058, 0.1746, 0.9961], ["S", 0.5043, 0.1752, 0.1197], ["Mo", 0.0059, 0.843, 0.0563], ["S", 0.6721, 0.5079, 0.9956], ["S", 0.6715, 0.509, 0.119], ["Mo", 0.0077, 0.3415, 0.0583], ["S", 0.6721, 0.0094, 0.9958], ["S", 0.6726, 0.0085, 0.1198], ["O", 0.5515, 0.4963, 0.7652], ["O", 0.2053, 0.591, 0.5599], ["O", 0.5314, 0.9866, 0.851], ["Al", 0.7049, 0.9787, 0.6002], ["Al", 0.6397, 0.7524, 0.533], ["O", 0.0726, 0.2987, 0.4195], ["Al", 0.3839, 0.1866, 0.3761], ["O", 0.9517, 0.3215, 0.8401], ["O", 0.7467, 0.1936, 0.474], ["Al", 0.8361, 0.5112, 0.6748], ["O", 0.7494, 0.4556, 0.4817], ["Al", 0.0066, 0.0004, 0.6393], ["O", 0.4333, 0.1797, 0.8627], ["O", 0.7003, 0.9339, 0.5301], ["Al", 0.899, 0.9201, 0.2544], ["O", 0.7302, 0.1462, 0.5968], ["O", 0.5597, 0.2249, 0.3843], ["La", 0.4, 0.3362, 0.8309], ["O", 0.2837, 0.707, 0.8799], ["O", 0.6842, 0.2568, 0.7942], ["O", 0.8062, 0.0041, 0.2463], ["O", 0.8436, 0.5671, 0.3056], ["Al", 0.1594, 0.1916, 0.295], ["O", 0.3224, 0.5444, 0.3754], ["O", 0.9788, 0.2101, 0.5298], ["Al", 0.6829, 0.1841, 0.3515], ["Al", 0.156, 0.2533, 0.5187], ["Al", 0.9206, 0.2442, 0.5951], ["Al", 0.6352, 0.5797, 0.6147], ["O", 0.5713, 0.0324, 0.3165], ["O", 0.0429, 0.883, 0.604], ["Al", 0.3254, 0.0871, 0.4986], ["O", 0.8869, 0.0512, 0.6182], ["Al", 0.8889, 0.4447, 0.3332], ["O", 0.5486, 0.8551, 0.6286], ["O", 0.9888, 0.9841, 0.7085], ["Al", 0.6942, 0.6561, 0.736], ["O", 0.2989, 0.8257, 0.3687], ["O", 0.8974, 0.7672, 0.2244], ["Al", 0.0034, 0.8962, 0.3554], ["O", 0.3004, 0.8311, 0.5884], ["O", 0.0731, 0.6356, 0.2317], ["O", 0.2863, 0.4083, 0.4827], ["La", 0.1032, 0.6881, 0.7417], ["O", 0.0601, 0.3741, 0.6341], ["O", 0.0161, 0.5863, 0.66], ["O", 0.0305, 0.1787, 0.7652], ["Al", 0.7395, 0.6401, 0.3342], ["Al", 0.3712, 0.854, 0.8325], ["O", 0.5015, 0.0584, 0.7252], ["Al", 0.6796, 0.1916, 0.7285], ["O", 0.0186, 0.6582, 0.554], ["Al", 0.9069, 0.726, 0.5718], ["Al", 0.6545, 0.2842, 0.4468], ["O", 0.2357, 0.4208, 0.8288], ["O", 0.0525, 0.0789, 0.3538], ["Al", 0.8669, 0.0151, 0.7425], ["Al", 0.2347, 0.9344, 0.6153], ["La", 0.6529, 0.3029, 0.5717], ["Al", 0.3391, 0.5968, 0.8439], ["O", 0.0645, 0.5336, 0.3507], ["Al", 0.5751, 0.1595, 0.8513], ["O", 0.7305, 0.8279, 0.7517], ["O", 0.7154, 0.3066, 0.8884], ["O", 0.2686, 0.893, 0.7905], ["La", 0.5256, 0.847, 0.7189], ["O", 0.5732, 0.5708, 0.3126], ["O", 0.3086, 0.6361, 0.6681], ["Al", 0.2161, 0.9896, 0.2721], ["O", 0.0976, 0.4689, 0.7445], ["Al", 0.0013, 0.938, 0.4715], ["O", 0.7442, 0.7476, 0.5865], ["O", 0.3238, 0.931, 0.2516], ["Al", 0.9556, 0.1348, 0.3919], ["O", 0.8098, 0.1161, 0.359], ["O", 0.2333, 0.9164, 0.6852], ["O", 0.1623, 0.679, 0.4564], ["Al", 0.4537, 0.4309, 0.7048], ["O", 0.7794, 0.6488, 0.3998], ["O", 0.4756, 0.5808, 0.8728], ["Al", 0.4055, 0.901, 0.3052], ["O", 0.0204, 0.2406, 0.2834], ["O", 0.088, 0.841, 0.3092], ["Al", 0.0743, 0.3446, 0.7946], ["O", 0.1522, 0.0951, 0.4994], ["O", 0.8811, 0.7724, 0.5031], ["La", 0.9779, 0.4485, 0.4648], ["O", 0.7439, 0.3327, 0.6844], ["O", 0.1743, 0.1472, 0.6496], ["O", 0.0529, 0.8692, 0.4179], ["Al", 0.1933, 0.7368, 0.5272], ["O", 0.3095, 0.0575, 0.4245], ["Al", 0.2432, 0.6436, 0.3542], ["O", 0.3548, 0.7172, 0.2952], ["O", 0.785, 0.5568, 0.6146], ["Al", 0.7463, 0.6124, 0.4647], ["Al", 0.8345, 0.3744, 0.8326], ["O", 0.5079, 0.2158, 0.4946], ["Al", 0.1583, 0.1693, 0.7205], ["O", 0.8087, 0.3569, 0.3938], ["Al", 0.2186, 0.8613, 0.4269], ["O", 0.0896, 0.04, 0.2495], ["O", 0.7978, 0.2862, 0.2948], ["O", 0.2712, 0.3723, 0.7104], ["Al", 0.3311, 0.2432, 0.6129], ["O", 0.2962, 0.1345, 0.3144], ["O", 0.5789, 0.6041, 0.6771], ["O", 0.3677, 0.3395, 0.386], ["O", 0.2765, 0.334, 0.5711], ["O", 0.2807, 0.3675, 0.2857], ["Al", 0.8311, 0.1411, 0.2868], ["O", 0.7506, 0.0752, 0.7262], ["Al", 0.3669, 0.7117, 0.6029], ["Al", 0.9812, 0.695, 0.2676], ["O", 0.2932, 0.1595, 0.7552], ["Al", 0.4055, 0.4684, 0.3309], ["O", 0.336, 0.1018, 0.5796], ["O", 0.5386, 0.4494, 0.568], ["O", 0.3803, 0.7213, 0.7928], ["O", 0.4658, 0.6537, 0.5613], ["O", 0.2421, 0.9028, 0.4991], ["O", 0.4682, 0.3226, 0.6588], ["Al", 0.2563, 0.3942, 0.4153], ["O", 0.8475, 0.8248, 0.317], ["Al", 0.8159, 0.0885, 0.4934], ["O", 0.8346, 0.6259, 0.7244], ["Al", 0.3309, 0.0249, 0.739], ["O", 0.5935, 0.6162, 0.4869], ["Al", 0.1821, 0.4613, 0.6857], ["O", 0.9036, 0.3879, 0.5635], ["O", 0.8982, 0.0189, 0.4493], ["Al", 0.0451, 0.5293, 0.5968], ["Al", 0.4238, 0.4874, 0.5313], ["O", 0.9097, 0.5505, 0.8122], ["H", 0.3791, 0.6734, 0.2675], ["H", 0.0727, 0.3414, 0.2807], ["H", 0.9105, 0.7619, 0.1867], ["H", 0.1719, 0.7043, 0.2293], ["H", 0.5517, 0.6545, 0.8923], ["H", 0.2701, 0.7138, 0.9174], ["H", 0.7481, 0.3083, 0.9243], ["H", 0.8481, 0.5672, 0.7891]]}, "structure_after_r2scan": {"lattice_angstrom": [[11.0, 0.0, 0.0], [-5.5, 9.526, 0.0], [0.0, 0.0, 25.186]], "sites_fractional": [["Mo", 0.2122, 0.7475, 0.0602], ["S", 0.8797, 0.4143, 0.9993], ["S", 0.8771, 0.4139, 0.1228], ["Mo", 0.3776, 0.0796, 0.0601], ["S", 0.0451, 0.747, 0.9977], ["S", 0.0462, 0.7492, 0.1209], ["Mo", 0.2108, 0.2467, 0.0607], ["S", 0.8773, 0.9147, 0.9979], ["S", 0.8781, 0.9147, 0.1214], ["Mo", 0.3785, 0.5799, 0.0604], ["S", 0.0445, 0.2475, 0.9987], ["S", 0.0441, 0.2462, 0.1232], ["Mo", 0.5444, 0.9135, 0.0601], ["S", 0.2108, 0.5788, 0.9992], ["S", 0.2127, 0.5811, 0.1227], ["Mo", 0.5435, 0.4124, 0.0602], ["S", 0.212, 0.0816, 0.9979], ["S", 0.2112, 0.0793, 0.1221], ["Mo", 0.7109, 0.7468, 0.0598], ["S", 0.3768, 0.4122, 0.9983], ["S", 0.3778, 0.4131, 0.1227], ["Mo", 0.8776, 0.0813, 0.0604], ["S", 0.5441, 0.7466, 0.998], ["S", 0.5451, 0.7472, 0.1223], ["Mo", 0.7106, 0.2469, 0.0606], ["S", 0.3781, 0.9135, 0.9978], ["S", 0.3786, 0.9136, 0.1223], ["Mo", 0.8779, 0.5805, 0.0601], ["S", 0.5436, 0.2462, 0.9985], ["S", 0.5434, 0.246, 0.1226], ["Mo", 0.0449, 0.9146, 0.0593], ["S", 0.7105, 0.5794, 0.9979], ["S", 0.7096, 0.579, 0.1217], ["Mo", 0.0446, 0.4132, 0.0613], ["S", 0.7111, 0.0806, 0.9983], ["S", 0.7104, 0.0802, 0.1226], ["O", 0.5427, 0.4798, 0.7644], ["O", 0.1948, 0.5734, 0.5593], ["O", 0.5193, 0.9675, 0.854], ["Al", 0.6965, 0.9613, 0.5991], ["Al", 0.6286, 0.7344, 0.532], ["O", 0.0616, 0.2813, 0.4183], ["Al", 0.3732, 0.167, 0.375], ["O", 0.9484, 0.3053, 0.8412], ["O", 0.7366, 0.1756, 0.4725], ["Al", 0.8252, 0.4931, 0.6745], ["O", 0.7382, 0.4379, 0.4806], ["Al", 0.9972, 0.9829, 0.639], ["O", 0.4337, 0.1717, 0.8669], ["O", 0.6909, 0.9162, 0.5289], ["Al", 0.8883, 0.9051, 0.2532], ["O", 0.7212, 0.1284, 0.596], ["O", 0.5505, 0.21, 0.3832], ["La", 0.3901, 0.3165, 0.8294], ["O", 0.2699, 0.6851, 0.8775], ["O", 0.6764, 0.238, 0.7961], ["O", 0.7983, 0.9921, 0.2445], ["O", 0.8262, 0.549, 0.3051], ["Al", 0.1506, 0.1737, 0.2936], ["O", 0.3084, 0.5233, 0.3723], ["O", 0.9686, 0.1929, 0.5287], ["Al", 0.6727, 0.1663, 0.3507], ["Al", 0.1455, 0.2345, 0.5175], ["Al", 0.9115, 0.2268, 0.5946], ["Al", 0.6253, 0.5621, 0.6136], ["O", 0.5577, 0.0136, 0.3174], ["O", 0.0333, 0.8652, 0.6037], ["Al", 0.3149, 0.0685, 0.4974], ["O", 0.8784, 0.0346, 0.6172], ["Al", 0.8766, 0.428, 0.3313], ["O", 0.5392, 0.838, 0.6272], ["O", 0.979, 0.967, 0.7081], ["Al", 0.686, 0.6394, 0.7356], ["O", 0.2849, 0.8058, 0.3669], ["O", 0.8815, 0.7496, 0.2235], ["Al", 0.9927, 0.878, 0.3537], ["O", 0.2915, 0.8145, 0.5875], ["O", 0.0408, 0.6059, 0.2259], ["O", 0.277, 0.3891, 0.4813], ["La", 0.0901, 0.6708, 0.7415], ["O", 0.05, 0.3571, 0.6341], ["O", 0.0056, 0.5684, 0.6597], ["O", 0.0228, 0.1625, 0.7648], ["Al", 0.7253, 0.6258, 0.3334], ["Al", 0.3627, 0.836, 0.8321], ["O", 0.4935, 0.0415, 0.7258], ["Al", 0.6712, 0.1746, 0.7296], ["O", 0.0084, 0.6402, 0.5536], ["Al", 0.8971, 0.7086, 0.5709], ["Al", 0.6443, 0.2664, 0.4461], ["O", 0.2299, 0.4047, 0.8283], ["O", 0.0421, 0.0608, 0.3521], ["Al", 0.8585, 0.9985, 0.7428], ["Al", 0.2247, 0.9168, 0.6145], ["La", 0.6405, 0.2827, 0.5715], ["Al", 0.3339, 0.5805, 0.8428], ["O", 0.055, 0.5202, 0.3428], ["Al", 0.5687, 0.1414, 0.8537], ["O", 0.7223, 0.8112, 0.7517], ["O", 0.7152, 0.2793, 0.8918], ["O", 0.2601, 0.8745, 0.79], ["La", 0.5182, 0.8295, 0.7175], ["O", 0.5596, 0.5616, 0.3109], ["O", 0.3001, 0.6186, 0.6672], ["Al", 0.2043, 0.9697, 0.2706], ["O", 0.0906, 0.4537, 0.7448], ["Al", 0.9904, 0.9192, 0.4699], ["O", 0.7344, 0.7297, 0.5853], ["O", 0.3137, 0.9138, 0.2501], ["Al", 0.9456, 0.1171, 0.3905], ["O", 0.8011, 0.0999, 0.3571], ["O", 0.2244, 0.8987, 0.6845], ["O", 0.1508, 0.66, 0.4553], ["Al", 0.445, 0.4146, 0.7039], ["O", 0.765, 0.6337, 0.3988], ["O", 0.4678, 0.565, 0.8742], ["Al", 0.3933, 0.8832, 0.3043], ["O", 0.0146, 0.2277, 0.2834], ["O", 0.0742, 0.8202, 0.3068], ["Al", 0.0681, 0.3284, 0.7943], ["O", 0.1412, 0.0761, 0.498], ["O", 0.8718, 0.7542, 0.5018], ["La", 0.9654, 0.4312, 0.4658], ["O", 0.7349, 0.3153, 0.6854], ["O", 0.1652, 0.1294, 0.6494], ["O", 0.0413, 0.8498, 0.4161], ["Al", 0.1831, 0.7191, 0.5265], ["O", 0.2993, 0.0383, 0.4233], ["Al", 0.2325, 0.6254, 0.3511], ["O", 0.3466, 0.7006, 0.2918], ["O", 0.7748, 0.539, 0.6142], ["Al", 0.735, 0.5947, 0.4637], ["Al", 0.8279, 0.3539, 0.8342], ["O", 0.4976, 0.1969, 0.4936], ["Al", 0.1491, 0.1513, 0.72], ["O", 0.8007, 0.3411, 0.3924], ["Al", 0.207, 0.8419, 0.4258], ["O", 0.079, 0.0222, 0.2481], ["O", 0.7852, 0.2687, 0.2932], ["O", 0.2621, 0.3548, 0.71], ["Al", 0.3211, 0.2261, 0.6122], ["O", 0.2845, 0.113, 0.3137], ["O", 0.5714, 0.5875, 0.6764], ["O", 0.3558, 0.3204, 0.3839], ["O", 0.2646, 0.3149, 0.5701], ["O", 0.2759, 0.3465, 0.2819], ["Al", 0.8254, 0.1291, 0.2855], ["O", 0.7427, 0.059, 0.727], ["Al", 0.357, 0.6942, 0.602], ["Al", 0.9639, 0.6738, 0.2661], ["O", 0.2826, 0.1391, 0.7552], ["Al", 0.3935, 0.4475, 0.3288], ["O", 0.3251, 0.0841, 0.5786], ["O", 0.5262, 0.4302, 0.5679], ["O", 0.3788, 0.7072, 0.7926], ["O", 0.4552, 0.6352, 0.5607], ["O", 0.2313, 0.8841, 0.4979], ["O", 0.4575, 0.304, 0.6586], ["Al", 0.2453, 0.3761, 0.414], ["O", 0.8363, 0.8096, 0.3157], ["Al", 0.8063, 0.071, 0.4923], ["O", 0.8258, 0.6082, 0.7244], ["Al", 0.3221, 0.0061, 0.7383], ["O", 0.5826, 0.5975, 0.4864], ["Al", 0.1731, 0.4446, 0.6854], ["O", 0.8935, 0.3701, 0.5633], ["O", 0.888, 0.0012, 0.4479], ["Al", 0.0352, 0.5117, 0.5965], ["Al", 0.4127, 0.4687, 0.5306], ["O", 0.8988, 0.5301, 0.8144], ["H", 0.4114, 0.673, 0.2786], ["H", 0.0666, 0.3285, 0.2798], ["H", 0.8969, 0.7442, 0.1861], ["H", 0.1417, 0.6506, 0.2273], ["H", 0.5517, 0.6433, 0.888], ["H", 0.2396, 0.6757, 0.914], ["H", 0.756, 0.2716, 0.9245], ["H", 0.8348, 0.5441, 0.7919]]}, "definitions": "The barrier for holes is the channel's valence edge less the insulator's, and that for electrons is the insulator's conduction edge less the channel's. By our own rule, the glass's valence edge passes over one filled level for every 20 anions, which in oxides usually puts it 0.2 to 0.7 eV under the highest, and with nitrogen can put it further. Its conduction edge passes over up to as many empty levels that are spread over fewer than ten atoms.", "run_times": ["r²SCAN and HSE06 on the channel in our DFT code, 2 runs (3 to 12 atoms): 8 to 30 s each on 16 vCPUs (AMD EPYC, Intel Xeon).", "melt, quench and vibrations of the glass with PET-MAD, 6 runs (120 atoms): 2,777 to 2,895 s each on 4 vCPUs (AMD EPYC).", "r²SCAN relaxation of the glass in our DFT code, 6 runs (120 atoms): 106 to 367 s each on 16 vCPUs (AMD EPYC, Intel Xeon).", "levels of the glass in our DFT code, once with HSE06 and twice with dielectric-dependent PBE0, 6 runs (120 atoms): 172 to 497 s each on 16 vCPUs (AMD EPYC, Intel Xeon).", "melt and quench of the film with PET-MAD, 16 runs (142 atoms): 2,081 to 4,354 s each on 4 vCPUs (AMD EPYC).", "relaxation of the sheet on the film with PET-MAD and D3, 16 runs (178 atoms): 449 to 817 s each on 4 vCPUs (AMD EPYC).", "r²SCAN+rVV10 relaxation of the stack in our DFT code, 16 runs (178 atoms): 58 to 168 s each on 16 vCPUs (AMD EPYC, Intel Xeon)."]}